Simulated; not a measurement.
{"formula": "MoO2F2", "space_group": "Cmcm", "property": "Seebeck coefficient against doping and temperature", "of": {"carriers": "electrons"}, "method": {"name": "Boltzmann equation at a constant relaxation time, on r²SCAN's bands with spin–orbit coupling and without rVV10", "program": "The DFT code and BoltzTraP2 26.3.1", "known_error": "In our only tests with gaps over 1 eV in r²SCAN, on three oxides and TiCoSb, whose gaps reach 2.2 eV, it fell short of all 14 measured coefficients, typically by a third. Our checks add no k-points between the lines that a note describes, so a value can occasionally be off by several times what they show, above all where many bands cross near an edge, as in a supercell."}, "notes": ["Each mass is that of one parabolic band with as many electrons and the same conductivity or Seebeck coefficient.", "While one sign of carrier conducts, the coefficient depends on how the relaxation time changes with energy, and not on its length. The second set of values has scattering in proportion to the density of states, which in doped crystals missed measurements by more, nearly always falling short, and sometimes had the wrong sign.", "Doping only moves the Fermi level in the static crystal's bands, which is crude at 10²¹ per cm³. Phonon drag and polarons are left out, and whether the crystal can be so doped or so heated isn't calculated.", "The remaining notes are on the crystal's structure and ground state.", "In a wide-gap oxide of Ti, V, Nb, Ta, Mo or W, the gap in r²SCAN+rVV10 is typically 0 to 15% below the measured edge of absorption, by our tests."], "caution": "Some of these results are doubtful; see the notes after them.", "values": {"net_doping_per_cm3": [1e+18, 1e+19, 1e+20, 1e+21], "seebeck_coefficient_microvolt_per_K": {"300 K": [-609, -411, -214, -66], "600 K": [-699, -501, -305, -137], "900 K": [-776, -577, -381, -203]}, "seebeck_coefficient_with_scattering_by_density_of_states_microvolt_per_K": {"300 K": [-590, -391, -192, -3], "600 K": [-645, -446, -248, -55], "900 K": [-696, -498, -300, -108]}, "seebeck_coefficient_by_axis_microvolt_per_K": {"a": {"300 K": [-607, -409, -213, -64], "600 K": [-696, -498, -302, -134], "900 K": [-772, -574, -378, -200]}, "b": {"300 K": [-610, -412, -216, -68], "600 K": [-700, -501, -306, -136], "900 K": [-774, -576, -380, -200]}, "c": {"300 K": [-651, -458, null, null], "600 K": [null, null, null, null], "900 K": [null, null, null, null]}}, "conductivity_over_relaxation_time_1e18_per_ohm_m_s": {"300 K": [0.03, 0.3, 2.9, 23], "600 K": [0.023, 0.23, 2.2, 18], "900 K": [0.017, 0.17, 1.6, 14]}, "conductivity_over_relaxation_time_by_axis_1e18_per_ohm_m_s": {"a": {"300 K": [0.046, 0.46, 4.5, 34], "600 K": [0.035, 0.35, 3.4, 27], "900 K": [0.025, 0.25, 2.4, 21]}, "b": {"300 K": [0.043, 0.43, 4.2, 34], "600 K": [0.034, 0.34, 3.3, 26], "900 K": [0.024, 0.24, 2.4, 21]}, "c": {"300 K": [3.9e-05, 0.00039, null, null], "600 K": [null, null, null, null], "900 K": [null, null, null, null]}}, "fermi_level_above_the_conduction_band_bottom_eV": {"300 K": [-0.13, -0.07, 0.0, 0.12], "600 K": [-0.31, -0.19, -0.07, 0.08], "900 K": [-0.53, -0.35, -0.17, 0.03]}, "conductivity_mass_in_electron_masses": {"300 K": [0.95, 0.95, 0.97, 1.2], "600 K": [1.2, 1.2, 1.3, 1.6], "900 K": [1.7, 1.7, 1.7, 2.0]}, "seebeck_mass_in_electron_masses": {"300 K": [2.4, 2.4, 2.3, 2.3], "600 K": [2.5, 2.5, 2.5, 2.7], "900 K": [3.0, 3.0, 3.0, 3.3]}, "highest_power_factor_over_relaxation_time_1e10_W_per_m_K2_s": {"300 K": 14, "600 K": 34, "900 K": 58}, "doping_at_that_power_factor_per_cm3": {"300 K": 2e+20, "600 K": 8e+20, "900 K": 1e+21}, "seebeck_coefficient_at_that_power_factor_microvolt_per_K": {"300 K": -164, "600 K": -148, "900 K": -203}, "gap_of_these_bands_eV": 3.3}, "structure": {"cell": {"a": 5.517, "b": 5.593, "c": 8.182}, "sites": [["Mo", "4c", 0, 0.1663, 0.25], ["O", "8g", 0.2439, 0.9768, 0.25], ["F", "8f", 0, 0.2543, 0.0318]], "relaxed_in": "r²SCAN+rVV10", "starting_structure": "a calculated one from the Alexandria database"}, "ground_state": {"method": "r²SCAN+rVV10", "program": "dft", "energy_above_hull_meV_per_atom": 0, "magnetic_order": "none"}, "notes_on_the_results": {"notes": ["The bands have a gap of 3.30 eV, against a gap of 3.36 eV without spin–orbit coupling.", "Within 0.3 eV of their bottom, the conduction bands have minima at a point near k = (0.25, 0, 0.5) (2 valleys), at a point near k = (0.23, 0, 0.5) (2 valleys, 0.12 eV higher), at a point near k = (0.12, 0, 0) (2 valleys, 0.23 eV higher), at the zone-boundary point k = (0.5, 0.5, 0) (2 valleys, 0.23 eV higher) and further off at other points. Here k is in the reciprocal axes of the conventional cell. Valleys with a barrier of under 15 meV between them count as one. Where two bands cross, the interpolation can make the crossing look like a valley.", "The sums count the calculated bands' states within 1.2 eV of the band edges, with BoltzTraP2's limit on the Fermi function's argument (fd._FD_XMAX) set to 60. For the second set, our script finds the mean squared velocity at each energy in bins of 0.005 meV, on up to eight randomly shifted k-meshes.", "BoltzTraP2 interpolated the bands from 498 k-points that symmetry leaves distinct, and misses further points near the edges by about 1 meV. The crystal's lattice planes lie up to 8.2 Å apart, so each k-point near a band edge was put on a line of 12 across the zone, at right angles to those planes. As a check, the sums were repeated with lines of half as many, and with a Fourier series that is smoother from one line to the next, each time with other random shifts. That changes the given tables of Seebeck coefficients and conductivities by 5% or less, with a coefficient's size taken as at least 86 μV/K and at most 500. Any that it changes by over 5%, or doesn't give, is null, as is an axis's coefficient wherever its conductivity is. So is any mass or power factor that rests on one, or itself changes by over 10%, or whose best doping isn't settled.", "The values without an axis are for grains of all orientations side by side. It can conduct under 5% as well along c as it does at best, so the coefficient there is of little use.", "The highest power factor is sought among the dopings of 10¹⁷ to 10²¹ per cm³ that give the coefficient the carriers' own sign, and leave the Fermi level within 0.5 eV of the gap. At 900 K it is still rising at one of those limits."]}, "run_times": {"this_property": ["r²SCAN single point, 2 runs (10 atoms): 5 s (64 k-points) and 9 s (300 k-points) on 4 vCPUs (AMD EPYC).", "r²SCAN single point with band energies, 3 runs (10 atoms, 64 k-points): from 5 s (bands at 10 k-points) to 9 s (bands at 103 k-points) on 4 vCPUs (AMD EPYC), summing to 21 s.", "r²SCAN+SOC single point with band energies, 3 runs (10 atoms, 64 k-points): from 13 s (bands at 78 k-points) to 25 s (bands at 141 k-points) on 16 vCPUs (Intel Xeon), summing to 54 s.", "r²SCAN+SOC single point with band energies, 2 runs (10 atoms, 64 k-points): 34 s (bands at 132 k-points) and 73 s (bands at 131 k-points) on 4 vCPUs (Intel Xeon).", "BoltzTraP2, band interpolation and Boltzmann transport, 3 runs (10 atoms, 12 bands): from 22 s (303 irreducible k-points) to 24 s (498 irreducible k-points) on 4 vCPUs (AMD EPYC), summing to 69 s.", "BoltzTraP2, band interpolation and search for valleys (10 atoms, 12 bands, 241 irreducible k-points): 3 s on 4 vCPUs (AMD EPYC).", "Together these used 29 vCPU-minutes."]}}